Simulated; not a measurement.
{"formula": "Rb3LuP2", "space_group": "Ibam", "property": "refractive index and optical absorption", "method": {"name": "r²SCAN+rVV10 by independent particles, moved to HSE06's gap, without excitons, local fields, phonons or spin–orbit coupling", "program": "dft", "known_error": "In our tests on 54 crystals with direct gaps over 1.2 eV, it missed the refractive index measured below the gap by 3% on average, while Abbe numbers were about a quarter too high, and absorption near the edge was often only half the measured."}, "notes": ["The onsets share the error of HSE06's gap. In our tests on 150 semiconductors to which it gave 1 to 4 eV, HSE06 missed the measured gap by 0.3 eV on average, and was up to about 1 eV too narrow in ionic ones.", "The remaining notes are on the crystal's structure and ground state.", "The gap in r²SCAN+rVV10 is typically 20 to 30% too narrow, by our tests."], "caution": "Some of these results are doubtful; see the notes after them.", "values": {"refractive_index_at_long_wavelengths": 2.28, "electronic_permittivity": 5.2, "refractive_index_at_589_nm": 2.63, "refractive_index_at_589_nm_by_polarisation": {"along a": 2.6, "along b": 2.58, "along c": 2.69}, "birefringence_at_long_wavelengths": 0.079, "birefringence_at_589_nm": 0.11, "abbe_number": null, "onset_of_direct_absorption_at_1_per_μm_eV": 2.33, "onset_above_band_gap_eV": 0.87, "onset_of_direct_absorption_at_10_per_μm_eV": 2.71, "direct_absorption_at_589_nm_per_μm": 0.054, "efficiency_of_an_ideal_solar_cell_0.5_μm_thick_by_direct_absorption_percent": 9.9}, "structure": {"cell": {"a": 8.03, "b": 15.171, "c": 6.994}, "sites": [["Rb", "4a", 0, 0, 0.25], ["Rb", "8j", 0.2193, 0.3118, 0], ["Lu", "4b", 0.5, 0, 0.25], ["P", "8j", 0.1828, 0.594, 0]], "relaxed_in": "r²SCAN+rVV10", "starting_structure": "a guess, made by putting other elements into another crystal's structure, and relaxing or resizing it with learned potentials"}, "ground_state": {"method": "r²SCAN+rVV10", "program": "dft", "energy_above_hull_meV_per_atom": 9, "magnetic_order": "none"}, "notes_on_the_results": {"notes": ["Every transition is moved up by 0.35 eV, which makes the least direct gap 1.46 eV, as in HSE06. That is also its band gap.", "The transition across r²SCAN+rVV10's least direct gap, at Γ, is forbidden or nearly so: its Kane energy 2|p|²/m is under 0.01 eV. The first transition at that point whose mean Kane energy is 1 eV or more lies 0.86 eV higher.", "Direct absorption that is under 1 per μm, but can still matter in a thick piece, begins at the least direct gap of 1.46 eV.", "Some polarisation reaches 1 per μm at 2.32 eV, and at 2.42 eV all of them do, a spread of 0.10 eV. By axis, it is first reached at 2.41 eV along a, 2.42 eV along b and 2.32 eV along c.", "Up to 8 eV, the mean ε₂, smoothed by 0.1 eV, has peaks of 6.5 at 3.2 eV and 6.8 at 4.8 eV.", "Light of 589 nm lies above the direct gap, so the index there is the real part of a complex one, which we haven't tested and which can change fast with the wavelength. The mean index rises by 0.4705 from 656 to 486 nm, for an Abbe number of 3.5, which doesn't count, since the crystal absorbs at or near those wavelengths.", "Sunlight (AM1.5G) offers 30.4 mA/cm² above the band gap of 1.46 eV, of which a film 500 nm thick on a mirror, with no reflection at its front, absorbs 9.5. With only the radiative loss of a perfect absorber with that gap, a film's efficiency would be 9.9%."]}, "run_times": {"this_property": ["HSE06 single point with band energies (12 atoms, 32 k-points, bands at 2 k-points): 18 s on 16 vCPUs (Intel Xeon).", "r²SCAN+rVV10 single point with independent-particle optics (12 atoms, 48 k-points, 145 bands, k·p interpolation between the k-points): 99 s on 4 vCPUs (Intel Xeon).", "r²SCAN+rVV10 single point with independent-particle optics (12 atoms, 48 k-points, 1 k-point for the optics, 31 empty bands): 58 s on 4 vCPUs (Intel Xeon).", "Together these used 15 vCPU-minutes."]}}